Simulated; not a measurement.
{"series": "A free film of HfO2 with faces that come from the fluorite cube's {110}, 8 layers of cations thick, at -1.5% biaxial strain, bare", "what_changes": "the phase and its face", "about": "These values are gathered from the members' own records, and the series may have further members that aren't given here. A pair of members is compared in the methods that have both. The methods disagree on it if two put it in opposite orders, each by more than any stated margin, and it's otherwise too close to tell if one is within that margin. Signs are counted likewise. A percentage is null where the mean size is within the margin. Agreement between methods doesn't show that they're right.", "quantities": [{"quantity": "the mean surface energy of its two faces, in J/m²", "methods_and_checks": ["Single points, in VASP unless another code is named, on r²SCAN+rVV10 structures that the learned potential PET-MAD searched, at 0 K with static nuclei. One-shot HSE06 is HSE06's energy and levels on r²SCAN+rVV10's orbitals, without self-consistency. r²SCAN+rVV10's bare surface energies, as means over Wulff shapes, against 17 measured on oxides, nearly all by calorimetry on powders: 28% off on average (our mark is 25%), and 7 are too large in size; the changes between them are 79% off (mark 50%), and 37 of 49 go the right way. This missed our marks. The measurements disagree too: monoclinic ZrO2 has 3.45 J/m² by its heat of solution (Radha et al., 2009), and 1.93 by that of adsorbing water (Drazin and Castro, 2015). r²SCAN+rVV10's shifts of the outer atoms, against 18 from diffraction on TiO2, Al2O3, MgO and ZnO: 64% off on average (our mark is 40%), and 12 are too large in size; 16 of 18 have the right sign. This missed our marks. A search with twice the effort, from another seed, found a lower form, by over 0.02 J/m², in 0 of 40 bare films that keep their phase. The largest gain was 0.00 J/m², or 0% of their mean surface energy. The records give the forms so found, but a film with no such start may have missed as much."], "members": [{"member": "monoclinic (P2₁/c), (-101)", "r²SCAN+rVV10": 1.855, "r²SCAN": 1.597, "PBEsol": 1.497, "LDA": 1.751, "one-shot HSE06": 1.444, "HSE06": 1.439}, {"member": "monoclinic (P2₁/c), (011)", "r²SCAN+rVV10": 2.025, "r²SCAN": 1.78, "PBEsol": 1.666, "LDA": 1.917, "one-shot HSE06": 1.647, "HSE06": 1.643}, {"member": "monoclinic (P2₁/c), (110)", "r²SCAN+rVV10": 1.981, "r²SCAN": 1.732, "PBEsol": 1.594, "LDA": 1.786, "one-shot HSE06": 1.575, "HSE06": 1.568}, {"member": "polar orthorhombic (Pca2₁), (011)", "note": "A film that we count as having left this phase is 0.59 J/m² lower in r²SCAN+rVV10. Its faces have over 11 μC/cm² of uncancelled charge. Any faces with which it leaves its phase are passed over, so its faces needn't be those that it has at other thicknesses."}, {"member": "polar orthorhombic (Pca2₁), (101)", "note": "A film that we count as having left this phase is 0.10 J/m² lower in r²SCAN+rVV10. Its faces have over 11 μC/cm² of uncancelled charge. Any faces with which it leaves its phase are passed over, so its faces needn't be those that it has at other thicknesses."}, {"member": "polar orthorhombic (Pca2₁), (110)", "r²SCAN+rVV10": 2.168, "r²SCAN": 1.909, "PBEsol": 1.763, "LDA": 1.96, "one-shot HSE06": 1.753, "HSE06": 1.745}, {"member": "tetragonal (P4₂/nmc), (100)", "note": "It has left its phase, as it was cut."}, {"member": "tetragonal (P4₂/nmc), (112)", "note": "A film that we count as having left this phase is 0.04 J/m² lower in r²SCAN+rVV10.", "r²SCAN+rVV10": 2.015, "r²SCAN": 1.74, "PBEsol": 1.635, "LDA": 1.914, "one-shot HSE06": 1.602, "HSE06": 1.6}], "agreement": {"margin": 0.02, "all methods": {"on_each_member's_sign": {"agree": 5, "disagree": 0}, "on_each_pair's_order": {"agree": 8, "disagree": 0, "too_close_to_tell": 2}}, "r²SCAN against r²SCAN+rVV10": {"on_each_member's_sign": {"agree": 5, "disagree": 0}, "on_each_pair's_order": {"agree": 8, "disagree": 0, "too_close_to_tell": 2}, "mean_difference": -0.257, "mean_absolute_difference_as_percent_of_the_mean_size": 12.8, "mean_absolute_difference_in_changes_between_members_as_percent_of_their_mean_size": 10.4}, "PBEsol against r²SCAN+rVV10": {"on_each_member's_sign": {"agree": 5, "disagree": 0}, "on_each_pair's_order": {"agree": 9, "disagree": 0, "too_close_to_tell": 1}, "mean_difference": -0.378, "mean_absolute_difference_as_percent_of_the_mean_size": 18.8, "mean_absolute_difference_in_changes_between_members_as_percent_of_their_mean_size": 18.2}, "LDA against r²SCAN+rVV10": {"on_each_member's_sign": {"agree": 5, "disagree": 0}, "on_each_pair's_order": {"agree": 9, "disagree": 0, "too_close_to_tell": 1}, "mean_difference": -0.143, "mean_absolute_difference_as_percent_of_the_mean_size": 7.1, "mean_absolute_difference_in_changes_between_members_as_percent_of_their_mean_size": 45.5}, "one-shot HSE06 against r²SCAN+rVV10": {"on_each_member's_sign": {"agree": 5, "disagree": 0}, "on_each_pair's_order": {"agree": 9, "disagree": 0, "too_close_to_tell": 1}, "mean_difference": -0.405, "mean_absolute_difference_as_percent_of_the_mean_size": 20.1, "mean_absolute_difference_in_changes_between_members_as_percent_of_their_mean_size": 12.1}, "HSE06 against r²SCAN+rVV10": {"on_each_member's_sign": {"agree": 5, "disagree": 0}, "on_each_pair's_order": {"agree": 9, "disagree": 0, "too_close_to_tell": 1}, "mean_difference": -0.41, "mean_absolute_difference_as_percent_of_the_mean_size": 20.4, "mean_absolute_difference_in_changes_between_members_as_percent_of_their_mean_size": 12.7}}}, {"quantity": "the film's energy over the compound's usual crystal, in meV per cation", "methods_and_checks": ["Single points, in VASP unless another code is named, on r²SCAN+rVV10 structures that the learned potential PET-MAD searched, at 0 K with static nuclei. One-shot HSE06 is HSE06's energy and levels on r²SCAN+rVV10's orbitals, without self-consistency. r²SCAN+rVV10's bare surface energies, as means over Wulff shapes, against 17 measured on oxides, nearly all by calorimetry on powders: 28% off on average (our mark is 25%), and 7 are too large in size; the changes between them are 79% off (mark 50%), and 37 of 49 go the right way. This missed our marks. The measurements disagree too: monoclinic ZrO2 has 3.45 J/m² by its heat of solution (Radha et al., 2009), and 1.93 by that of adsorbing water (Drazin and Castro, 2015). r²SCAN+rVV10's shifts of the outer atoms, against 18 from diffraction on TiO2, Al2O3, MgO and ZnO: 64% off on average (our mark is 40%), and 12 are too large in size; 16 of 18 have the right sign. This missed our marks. A search with twice the effort, from another seed, found a lower form, by over 0.02 J/m², in 0 of 40 bare films that keep their phase. The largest gain was 0.00 J/m², or 0% of their mean surface energy. The records give the forms so found, but a film with no such start may have missed as much."], "members": [{"member": "monoclinic (P2₁/c), (-101)", "r²SCAN+rVV10": 505.8, "r²SCAN": 440.6, "PBEsol": 408.0, "LDA": 458.6, "one-shot HSE06": 395.5, "HSE06": 393.7}, {"member": "monoclinic (P2₁/c), (011)", "r²SCAN+rVV10": 588.2, "r²SCAN": 526.9, "PBEsol": 488.5, "LDA": 542.0, "one-shot HSE06": 488.6, "HSE06": 487.8}, {"member": "monoclinic (P2₁/c), (110)", "r²SCAN+rVV10": 585.4, "r²SCAN": 522.7, "PBEsol": 476.5, "LDA": 513.1, "one-shot HSE06": 476.5, "HSE06": 474.9}, {"member": "polar orthorhombic (Pca2₁), (011)", "note": "A film that we count as having left this phase is 0.59 J/m² lower in r²SCAN+rVV10. Its faces have over 11 μC/cm² of uncancelled charge. Any faces with which it leaves its phase are passed over, so its faces needn't be those that it has at other thicknesses.", "r²SCAN+rVV10": 721.8, "r²SCAN": 666.3, "PBEsol": 622.7, "LDA": 665.9, "one-shot HSE06": 625.8, "HSE06": 624.0}, {"member": "polar orthorhombic (Pca2₁), (101)", "note": "A film that we count as having left this phase is 0.10 J/m² lower in r²SCAN+rVV10. Its faces have over 11 μC/cm² of uncancelled charge. Any faces with which it leaves its phase are passed over, so its faces needn't be those that it has at other thicknesses.", "r²SCAN+rVV10": 731.6, "r²SCAN": 677.1, "PBEsol": 634.1, "LDA": 679.2, "one-shot HSE06": 639.1, "HSE06": 637.3}, {"member": "polar orthorhombic (Pca2₁), (110)", "r²SCAN+rVV10": 666.2, "r²SCAN": 618.9, "PBEsol": 569.0, "LDA": 590.2, "one-shot HSE06": 582.2, "HSE06": 580.6}, {"member": "tetragonal (P4₂/nmc), (100)", "note": "It has left its phase, as it was cut.", "r²SCAN+rVV10": 601.7, "r²SCAN": 543.6, "PBEsol": 491.3, "LDA": 528.6, "one-shot HSE06": 501.1, "HSE06": 498.4}, {"member": "tetragonal (P4₂/nmc), (112)", "note": "A film that we count as having left this phase is 0.04 J/m² lower in r²SCAN+rVV10.", "r²SCAN+rVV10": 698.3, "r²SCAN": 646.2, "PBEsol": 599.5, "LDA": 641.4, "one-shot HSE06": 612.4, "HSE06": 610.7}], "agreement": {"margin": 3.0, "all methods": {"on_each_member's_sign": {"agree": 8, "disagree": 0}, "on_each_pair's_order": {"agree": 26, "disagree": 1, "too_close_to_tell": 1}}, "r²SCAN against r²SCAN+rVV10": {"on_each_member's_sign": {"agree": 8, "disagree": 0}, "on_each_pair's_order": {"agree": 27, "disagree": 0, "too_close_to_tell": 1}, "mean_difference": -57.1, "mean_absolute_difference_as_percent_of_the_mean_size": 9.0, "mean_absolute_difference_in_changes_between_members_as_percent_of_their_mean_size": 7.6}, "PBEsol against r²SCAN+rVV10": {"on_each_member's_sign": {"agree": 8, "disagree": 0}, "on_each_pair's_order": {"agree": 26, "disagree": 0, "too_close_to_tell": 2}, "mean_difference": -101.0, "mean_absolute_difference_as_percent_of_the_mean_size": 15.9, "mean_absolute_difference_in_changes_between_members_as_percent_of_their_mean_size": 5.8}, "LDA against r²SCAN+rVV10": {"on_each_member's_sign": {"agree": 8, "disagree": 0}, "on_each_pair's_order": {"agree": 26, "disagree": 1, "too_close_to_tell": 1}, "mean_difference": -60.0, "mean_absolute_difference_as_percent_of_the_mean_size": 9.4, "mean_absolute_difference_in_changes_between_members_as_percent_of_their_mean_size": 15.0}, "one-shot HSE06 against r²SCAN+rVV10": {"on_each_member's_sign": {"agree": 8, "disagree": 0}, "on_each_pair's_order": {"agree": 27, "disagree": 0, "too_close_to_tell": 1}, "mean_difference": -97.2, "mean_absolute_difference_as_percent_of_the_mean_size": 15.3, "mean_absolute_difference_in_changes_between_members_as_percent_of_their_mean_size": 12.3}, "HSE06 against r²SCAN+rVV10": {"on_each_member's_sign": {"agree": 8, "disagree": 0}, "on_each_pair's_order": {"agree": 27, "disagree": 0, "too_close_to_tell": 1}, "mean_difference": -99.0, "mean_absolute_difference_as_percent_of_the_mean_size": 15.5, "mean_absolute_difference_in_changes_between_members_as_percent_of_their_mean_size": 12.4}}}, {"quantity": "the film's gap, in eV", "methods_and_checks": ["Single points, in VASP unless another code is named, on r²SCAN+rVV10 structures that the learned potential PET-MAD searched, at 0 K with static nuclei. One-shot HSE06 is HSE06's energy and levels on r²SCAN+rVV10's orbitals, without self-consistency. The crystals' ionisation energies in HSE06, one-shot or self-consistent, against 9 from photoemission on oxides and GaN: 7% off on average (our mark is 10%), and 3 are too large in size; the changes between them are 71% off (mark 50%), and 24 of 27 go the right way. This missed our marks. A search with twice the effort, from another seed, found a lower form, by over 0.02 J/m², in 0 of 40 bare films that keep their phase. The largest gain was 0.00 J/m², or 0% of their mean surface energy. The records give the forms so found, but a film with no such start may have missed as much. One-shot gaps are wider than self-consistent ones by 10% in TiO2, 32% in CeO2, and within 5% of them in our other compounds that had both."], "members": [{"member": "monoclinic (P2₁/c), (-101)", "r²SCAN+rVV10": 4.31, "one-shot HSE06": 5.53, "HSE06": 5.41}, {"member": "monoclinic (P2₁/c), (011)", "r²SCAN+rVV10": 4.57, "one-shot HSE06": 5.79, "HSE06": 5.68}, {"member": "monoclinic (P2₁/c), (110)", "r²SCAN+rVV10": 4.28, "one-shot HSE06": 5.29, "HSE06": 5.17}, {"member": "polar orthorhombic (Pca2₁), (011)", "note": "A film that we count as having left this phase is 0.59 J/m² lower in r²SCAN+rVV10. Its faces have over 11 μC/cm² of uncancelled charge. Any faces with which it leaves its phase are passed over, so its faces needn't be those that it has at other thicknesses.", "r²SCAN+rVV10": 2.52, "one-shot HSE06": 3.49, "HSE06": 3.25}, {"member": "polar orthorhombic (Pca2₁), (101)", "note": "A film that we count as having left this phase is 0.10 J/m² lower in r²SCAN+rVV10. Its faces have over 11 μC/cm² of uncancelled charge. Any faces with which it leaves its phase are passed over, so its faces needn't be those that it has at other thicknesses.", "r²SCAN+rVV10": 2.3, "one-shot HSE06": 3.31, "HSE06": 3.07}, {"member": "polar orthorhombic (Pca2₁), (110)", "r²SCAN+rVV10": 4.12, "one-shot HSE06": 5.08, "HSE06": 4.97}, {"member": "tetragonal (P4₂/nmc), (100)", "note": "It has left its phase, as it was cut.", "r²SCAN+rVV10": 4.13, "one-shot HSE06": 5.31, "HSE06": 5.2}, {"member": "tetragonal (P4₂/nmc), (112)", "note": "A film that we count as having left this phase is 0.04 J/m² lower in r²SCAN+rVV10.", "r²SCAN+rVV10": 3.92, "one-shot HSE06": 5.18, "HSE06": 5.05}], "agreement": {"margin": 0.05, "all methods": {"on_each_member's_sign": {"agree": 8, "disagree": 0}, "on_each_pair's_order": {"agree": 24, "disagree": 1, "too_close_to_tell": 3}}, "one-shot HSE06 against r²SCAN+rVV10": {"on_each_member's_sign": {"agree": 8, "disagree": 0}, "on_each_pair's_order": {"agree": 24, "disagree": 1, "too_close_to_tell": 3}, "mean_difference": 1.1, "mean_absolute_difference_as_percent_of_the_mean_size": 29.3, "mean_absolute_difference_in_changes_between_members_as_percent_of_their_mean_size": 16.0}, "HSE06 against r²SCAN+rVV10": {"on_each_member's_sign": {"agree": 8, "disagree": 0}, "on_each_pair's_order": {"agree": 24, "disagree": 1, "too_close_to_tell": 3}, "mean_difference": 0.956, "mean_absolute_difference_as_percent_of_the_mean_size": 25.4, "mean_absolute_difference_in_changes_between_members_as_percent_of_their_mean_size": 20.9}}}, {"quantity": "the crystal's ionisation energy through the film's faces, as their mean, in eV", "methods_and_checks": ["Single points, in VASP unless another code is named, on r²SCAN+rVV10 structures that the learned potential PET-MAD searched, at 0 K with static nuclei. One-shot HSE06 is HSE06's energy and levels on r²SCAN+rVV10's orbitals, without self-consistency. The crystals' ionisation energies in HSE06, one-shot or self-consistent, against 9 from photoemission on oxides and GaN: 7% off on average (our mark is 10%), and 3 are too large in size; the changes between them are 71% off (mark 50%), and 24 of 27 go the right way. This missed our marks. A search with twice the effort, from another seed, found a lower form, by over 0.02 J/m², in 0 of 40 bare films that keep their phase. The largest gain was 0.00 J/m², or 0% of their mean surface energy. The records give the forms so found, but a film with no such start may have missed as much. One-shot gaps are wider than self-consistent ones by 10% in TiO2, 32% in CeO2, and within 5% of them in our other compounds that had both."], "members": [{"member": "monoclinic (P2₁/c), (-101)", "r²SCAN+rVV10": 6.88, "one-shot HSE06": 7.62, "HSE06": 7.58}, {"member": "monoclinic (P2₁/c), (011)", "r²SCAN+rVV10": 7.25, "one-shot HSE06": 7.99, "HSE06": 7.96}, {"member": "monoclinic (P2₁/c), (110)", "r²SCAN+rVV10": 6.31, "one-shot HSE06": 7.05, "HSE06": 6.98}, {"member": "polar orthorhombic (Pca2₁), (011)", "note": "A film that we count as having left this phase is 0.59 J/m² lower in r²SCAN+rVV10. Its faces have over 11 μC/cm² of uncancelled charge. Any faces with which it leaves its phase are passed over, so its faces needn't be those that it has at other thicknesses."}, {"member": "polar orthorhombic (Pca2₁), (101)", "note": "A film that we count as having left this phase is 0.10 J/m² lower in r²SCAN+rVV10. Its faces have over 11 μC/cm² of uncancelled charge. Any faces with which it leaves its phase are passed over, so its faces needn't be those that it has at other thicknesses."}, {"member": "polar orthorhombic (Pca2₁), (110)", "r²SCAN+rVV10": 6.25, "one-shot HSE06": 7.01, "HSE06": 6.93}, {"member": "tetragonal (P4₂/nmc), (100)", "note": "It has left its phase, as it was cut."}, {"member": "tetragonal (P4₂/nmc), (112)", "note": "A film that we count as having left this phase is 0.04 J/m² lower in r²SCAN+rVV10.", "r²SCAN+rVV10": 7.32, "one-shot HSE06": 8.03, "HSE06": 8.03}], "agreement": {"margin": 0.05, "all methods": {"on_each_member's_sign": {"agree": 5, "disagree": 0}, "on_each_pair's_order": {"agree": 8, "disagree": 0, "too_close_to_tell": 2}}, "one-shot HSE06 against r²SCAN+rVV10": {"on_each_member's_sign": {"agree": 5, "disagree": 0}, "on_each_pair's_order": {"agree": 8, "disagree": 0, "too_close_to_tell": 2}, "mean_difference": 0.738, "mean_absolute_difference_as_percent_of_the_mean_size": 10.8, "mean_absolute_difference_in_changes_between_members_as_percent_of_their_mean_size": 3.2}, "HSE06 against r²SCAN+rVV10": {"on_each_member's_sign": {"agree": 5, "disagree": 0}, "on_each_pair's_order": {"agree": 9, "disagree": 0, "too_close_to_tell": 1}, "mean_difference": 0.694, "mean_absolute_difference_as_percent_of_the_mean_size": 10.2, "mean_absolute_difference_in_changes_between_members_as_percent_of_their_mean_size": 3.6}}}, {"quantity": "the mean surface stress, in N/m", "methods_and_checks": ["Single points, in VASP unless another code is named, on r²SCAN+rVV10 structures that the learned potential PET-MAD searched, at 0 K with static nuclei. One-shot HSE06 is HSE06's energy and levels on r²SCAN+rVV10's orbitals, without self-consistency. It hasn't been checked against measurements. A search with twice the effort, from another seed, found a lower form, by over 0.02 J/m², in 0 of 40 bare films that keep their phase. The largest gain was 0.00 J/m², or 0% of their mean surface energy. The records give the forms so found, but a film with no such start may have missed as much."], "members": [{"member": "monoclinic (P2₁/c), (-101)", "r²SCAN+rVV10": 3.42}, {"member": "monoclinic (P2₁/c), (011)", "r²SCAN+rVV10": 2.65}, {"member": "monoclinic (P2₁/c), (110)", "r²SCAN+rVV10": -0.94}, {"member": "polar orthorhombic (Pca2₁), (011)", "note": "A film that we count as having left this phase is 0.59 J/m² lower in r²SCAN+rVV10. Its faces have over 11 μC/cm² of uncancelled charge. Any faces with which it leaves its phase are passed over, so its faces needn't be those that it has at other thicknesses."}, {"member": "polar orthorhombic (Pca2₁), (101)", "note": "A film that we count as having left this phase is 0.10 J/m² lower in r²SCAN+rVV10. Its faces have over 11 μC/cm² of uncancelled charge. Any faces with which it leaves its phase are passed over, so its faces needn't be those that it has at other thicknesses."}, {"member": "polar orthorhombic (Pca2₁), (110)", "r²SCAN+rVV10": -1.03}, {"member": "tetragonal (P4₂/nmc), (100)", "note": "It has left its phase, as it was cut."}, {"member": "tetragonal (P4₂/nmc), (112)", "note": "A film that we count as having left this phase is 0.04 J/m² lower in r²SCAN+rVV10.", "r²SCAN+rVV10": 3.24}]}, {"quantity": "the vacuum's level beside the polarisation's negative face, over that beside its positive one, in eV", "methods_and_checks": ["Single points, in VASP unless another code is named, on r²SCAN+rVV10 structures that the learned potential PET-MAD searched, at 0 K with static nuclei. One-shot HSE06 is HSE06's energy and levels on r²SCAN+rVV10's orbitals, without self-consistency. It hasn't been checked against measurements. A search with twice the effort, from another seed, found a lower form, by over 0.02 J/m², in 0 of 40 bare films that keep their phase. The largest gain was 0.00 J/m², or 0% of their mean surface energy. The records give the forms so found, but a film with no such start may have missed as much."], "members": [{"member": "polar orthorhombic (Pca2₁), (011)", "note": "A film that we count as having left this phase is 0.59 J/m² lower in r²SCAN+rVV10. Its faces have over 11 μC/cm² of uncancelled charge. Any faces with which it leaves its phase are passed over, so its faces needn't be those that it has at other thicknesses.", "r²SCAN+rVV10": 2.22, "r²SCAN": 2.22, "PBEsol": 2.0, "LDA": 1.98}, {"member": "polar orthorhombic (Pca2₁), (101)", "note": "A film that we count as having left this phase is 0.10 J/m² lower in r²SCAN+rVV10. Its faces have over 11 μC/cm² of uncancelled charge. Any faces with which it leaves its phase are passed over, so its faces needn't be those that it has at other thicknesses.", "r²SCAN+rVV10": 2.87, "r²SCAN": 2.88, "PBEsol": 2.62, "LDA": 2.61}], "agreement": {"margin": 0.05, "all methods": {"on_each_member's_sign": {"agree": 2, "disagree": 0}, "on_each_pair's_order": {"agree": 1, "disagree": 0}}, "r²SCAN against r²SCAN+rVV10": {"on_each_member's_sign": {"agree": 2, "disagree": 0}, "on_each_pair's_order": {"agree": 1, "disagree": 0}, "mean_difference": 0.005, "mean_absolute_difference_as_percent_of_the_mean_size": 0.2, "mean_absolute_difference_in_changes_between_members_as_percent_of_their_mean_size": 1.5}, "PBEsol against r²SCAN+rVV10": {"on_each_member's_sign": {"agree": 2, "disagree": 0}, "on_each_pair's_order": {"agree": 1, "disagree": 0}, "mean_difference": -0.235, "mean_absolute_difference_as_percent_of_the_mean_size": 9.2, "mean_absolute_difference_in_changes_between_members_as_percent_of_their_mean_size": 4.6}, "LDA against r²SCAN+rVV10": {"on_each_member's_sign": {"agree": 2, "disagree": 0}, "on_each_pair's_order": {"agree": 1, "disagree": 0}, "mean_difference": -0.25, "mean_absolute_difference_as_percent_of_the_mean_size": 9.8, "mean_absolute_difference_in_changes_between_members_as_percent_of_their_mean_size": 3.1}}}, {"quantity": "the polar shift in the film's middle, as a percentage of the crystal's", "methods_and_checks": ["Single points, in VASP unless another code is named, on r²SCAN+rVV10 structures that the learned potential PET-MAD searched, at 0 K with static nuclei. One-shot HSE06 is HSE06's energy and levels on r²SCAN+rVV10's orbitals, without self-consistency. It hasn't been checked against measurements. A search with twice the effort, from another seed, found a lower form, by over 0.02 J/m², in 0 of 40 bare films that keep their phase. The largest gain was 0.00 J/m², or 0% of their mean surface energy. The records give the forms so found, but a film with no such start may have missed as much."], "members": [{"member": "polar orthorhombic (Pca2₁), (011)", "note": "A film that we count as having left this phase is 0.59 J/m² lower in r²SCAN+rVV10. Its faces have over 11 μC/cm² of uncancelled charge. Any faces with which it leaves its phase are passed over, so its faces needn't be those that it has at other thicknesses.", "r²SCAN+rVV10": 67.0}, {"member": "polar orthorhombic (Pca2₁), (101)", "note": "A film that we count as having left this phase is 0.10 J/m² lower in r²SCAN+rVV10. Its faces have over 11 μC/cm² of uncancelled charge. Any faces with which it leaves its phase are passed over, so its faces needn't be those that it has at other thicknesses.", "r²SCAN+rVV10": 63.0}, {"member": "polar orthorhombic (Pca2₁), (110)", "r²SCAN+rVV10": 97.0}]}]}